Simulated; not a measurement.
{"formula": "NaPt3O4", "space_group": "Pm-3n", "property": "Bader charges", "method": {"name": "r²SCAN, with Bader's analysis of the density", "program": "our DFT code", "known_error": "In our tests on over 100 crystals, our DFT code's and VASP's mean charges of an element differed by 0.01 e in the median, and by about 0.3 e at most, in perchlorates, where our DFT code's match a calculation with all the electrons."}, "notes": ["A Bader charge is not an oxidation state: in a salt it's usually smaller, and in an alloy it also counts how the atoms share the space.", "Our own script averages the atoms' charges, and gives any maximum of the density on a bond between two like atoms of a non-metal or metalloid to those atoms.", "Electrons between the atoms, as in an electride, count as an atom's unless the density has a maximum there.", "The values leave out spin–orbit coupling."], "structure": {"cell": {"a": 5.701}, "sites": [["Na", "2a", 0, 0, 0], ["Pt", "6c", 0.25, 0, 0.5], ["O", "8e", 0.25, 0.25, 0.25]], "relaxed_in": "r²SCAN", "starting_structure": "a measured one from the Crystallography Open Database"}, "values": {"mean_charges_e": {"Na": 0.88, "Pt": 1.0, "O": -0.97}, "mean_basin_volumes_Å3": {"Na": 7.2, "Pt": 15.3, "O": 9.9}}, "ground_state": {"method": "r²SCAN", "program": "our DFT code", "energy_above_hull_meV_per_atom": 0, "magnetic_order": "none"}, "run_times": {"this_property": ["Our DFT code, r²SCAN single point with Bader charges (16 atoms, 500 k-points): 19 s on 4 vCPUs (AMD EPYC)."]}}